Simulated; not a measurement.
{"formula": "Nb4FeNi", "space_group": "P4/mcc", "property": "orbital make-up of the electronic states", "method": {"name": "r²SCAN, with Löwdin's projections of the states", "program": "our DFT code", "known_error": "In our tests on 61 crystals, our DFT code and VASP agreed within 0.05 eV on a centre and 1 point on a share nine times in ten, but another choice of orbitals often changes a share by 10 to 60% of itself, and typically moves a centre by 0.1 eV, or by 0.3 for an early metal's d and 0.7 for a metal's p."}, "notes": ["Our DFT code projects the states on free atoms' orbitals, made orthogonal by Löwdin's method, and our own script averages over energy, so counts and shares are approximate.", "A shell's centre is the mean energy of the middle 80% of its filled states, over all its element's atoms, and its marks are the means around their 10% and 90% points. Its count includes its share of the bonds, so a formally empty shell has one too.", "Energies are from the Fermi level, and states are counted down to −12 eV, or −17 for Nb 4d. A shell may have gaps between its marks, so its centre is a mean and needn't be a level. Weight in a distant band can pull a mark far out, and the centre too.", "Densities of states are of both spins, and are converged to about 5%, except beside narrow peaks and in dips. Those at the Fermi level are averaged over about 0.1 eV, so beside a steep edge they take in its tail.", "The rest of the states lies in shells that aren't named, such as most elements' outer s, or in no orbital, as between the atoms. Most metals' empty p shells aren't projected on, so their neighbours' counts and shares take in part of that weight.", "The remaining notes are on the crystal's structure and ground state.", "r²SCAN puts the magnetic metals Cr, Fe and Co too low in energy beside many of their compounds, so one that has been made can seem unstable, most of all where that element is among its competing phases.", "r²SCAN can give a metal moments that are too large, or that the real one lacks, and can choose the wrong order."], "values": {"filled_shells": {"Nb 4d": {"electrons_per_atom": 4.3, "centre_eV": -2.11, "lower_mark_eV": -4.1, "upper_mark_eV": -0.5}, "Fe 3d": {"electrons_per_atom": 6.7, "centre_eV": -2.51, "lower_mark_eV": -4.0, "upper_mark_eV": -0.9}, "Ni 3d": {"electrons_per_atom": 8.7, "centre_eV": -2.75, "lower_mark_eV": -4.0, "upper_mark_eV": -1.3}}, "states_at_the_fermi_level_per_eV_per_atom": 0.9, "mean_states_per_eV_per_atom_in_ranges_from_the_fermi_level": {"−1.5 to 0 eV": 1.14, "−0.3 to 0 eV": 0.76, "0 to 0.3 eV": 0.99, "0 to 1.5 eV": 1.0}, "shares_at_the_fermi_level_percent": {"Nb 4d": 66, "Fe 3d": 12, "Ni 3d": 6, "the rest": 15}, "states_at_the_fermi_level_per_eV_per_atom_of_its_element": {"Nb 4d": 0.89, "Fe 3d": 0.67, "Ni 3d": 0.32}}, "structure": {"cell": {"a": 6.198, "c": 4.914}, "sites": [["Nb", "8m", 0.1591, 0.3409, 0], ["Fe", "2a", 0, 0, 0.25], ["Ni", "2c", 0.5, 0.5, 0.25]], "relaxed_in": "r²SCAN", "starting_structure": "a calculated one from the Alexandria database"}, "ground_state": {"method": "r²SCAN", "program": "our DFT code", "energy_above_hull_meV_per_atom": 34, "magnetic_order": "ferromagnetic"}, "notes_on_the_results": {"notes": ["Within 1.5 eV of the Fermi level the density of states, per eV and atom and averaged over about 0.1 eV, is highest (1.43) at −0.95 eV. Within 1.5 eV of the Fermi level it is lowest (0.73) at −0.15 eV."]}, "run_times": {"this_property": ["Our DFT code, r²SCAN single point with density of states (12 atoms, 252 k-points, 1,694-point k-mesh for the density of states, spin-polarised): 56 s on 16 vCPUs (AMD EPYC)."]}}